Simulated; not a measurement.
{"material": "NiAl(110) on OsB₂(210) (ruthenium diboride structure)", "family": "metal films on borides", "design": {"metal": "NiAl(110)", "substrate": "OsB2(210)"}, "interface": "NiAl(110) on OsB₂(210) (ruthenium diboride structure)", "metal_structure": "caesium chloride", "model": "A clean film on a clean face, at 0 K. It is strained to a common cell with at least six of its atoms to a layer, and never to a smaller one or a multiple of that, even where the two lattices match, so it usually meets the face at many different sites. The work of adhesion is the work to part them, or twice the metal's surface energy if that is less. The contact angle follows from it by the Young–Dupré equation.", "method": "r²SCAN+rVV10 with PAW at 450 eV, in the DFT code. The learned potential PET-MAD searched for the face's reconstruction and the film's placing, and DFT relaxed the lowest that it found, with the ceramic's lower half held and the film's outer layers rigid. There is no dipole correction. Each material's crystal and surface energy, and an insulator's band edges, were calculated once beforehand, and aren't among this design's timed runs.", "check_against_measurements": {"summary": "The work of adhesion was compared with published wetting, mostly read at second hand (Samsonov 1973, Passerone 2006 and 2007, and others). Nearly all is of liquid drops, whose works were divided by 0.78, the median ratio of the liquids' measured tensions to the calculated surface energies. On 18 pairs, changes were 1.21 J/m² off, against 1.36 for predicting none. All 18 were calculated to wet fully, though 13 were measured at over 90°, perhaps on oxidised faces. Each value is then twice the metal's surface energy, whatever the substrate. With one disputed pair, Cu on TiB₂, the method is no better than predicting no change. The height is unchecked. Those pairs are all on TiB₂, ZrB₂ and HfB₂, so the other borides are unchecked, as are films of Sb, Bi and compounds.", "properties": {"work of adhesion": {"bar": "missed, with an error in a change of 1.21 J/m² where at most 0.45 was allowed, and 55% of signs right where 80% were needed", "least_change_taken_as_resolved": "1.3 J/m²"}}}, "warnings": ["To fit the cell, the film is strained by over 7% in one direction, far more than a thick film would hold. The work to part is that strained film's, while the metal's surface energy, which sets the contact angle and caps the work of adhesion, is the unstrained one.", "The film is perfectly ordered, and none of its elements is let gather at a face. Its contact angle is only formal."], "work_of_adhesion_J_per_m2": 3.02, "work_to_part_J_per_m2": 3.02, "work_to_part_before_sides_relax_J_per_m2": 4.17, "work_to_part_by_PET_MAD_J_per_m2": 2.52, "given_back_as_sides_relax_J_per_m2": {"film": 0.81, "ceramic": 0.34}, "contact_angle_degrees": 59, "metal_surface_energy_J_per_m2": 2.0, "ceramic_surface_energy_mean_of_both_faces_J_per_m2": 2.79, "first_layer_above_highest_ceramic_atom_angstrom": 1.31, "first_layer_to_nearest_ceramic_atom": {"Al–B": {"least_angstrom": 2.14, "mean_angstrom": 2.39, "film_atoms": 7, "film_atoms_near_the_least": 5, "near_means_within_angstrom": 0.35}, "Al–Os": {"least_angstrom": 2.36, "mean_angstrom": 2.68, "film_atoms": 7, "film_atoms_near_the_least": 4, "near_means_within_angstrom": 0.35}, "Ni–B": {"least_angstrom": 2.0, "mean_angstrom": 2.19, "film_atoms": 7, "film_atoms_near_the_least": 6, "near_means_within_angstrom": 0.35}, "Ni–Os": {"least_angstrom": 2.62, "mean_angstrom": 2.79, "film_atoms": 7, "film_atoms_near_the_least": 6, "near_means_within_angstrom": 0.35}}, "in_the_top_angstrom_of_a_cell_of_the_bare_face": "3 B and 2 Os", "area_angstrom2": 79.6, "film_principal_strains": [0.0596, -0.0701], "angle_as_laid_between_film_shortest_in_plane_bond_and_face_shortest_repeat_degrees": 16.7, "k_mesh": [3, 3, 1], "crystals": ["OsB₂ is indexed in Pmmn, with a = 2.871 Å, b = 4.674 Å, c = 4.071 Å, as DFT relaxed it. It started from the Crystallography Open Database's entry 1510804, which PET-MAD relaxed first.", "NiAl is indexed in Pm-3m, with a = 2.857 Å, as DFT relaxed it. It started from the Crystallography Open Database's entry 9008802, which PET-MAD relaxed first."], "structure_relaxed_by_PET_MAD": {"cell_angstrom": [[0.0, 8.143, 0.0], [-9.779, 0.0, 0.0], [0.0, 0.0, 26.418]], "elements": ["B", "B", "Os", "Os", "B", "B", "B", "B", "Os", "Os", "B", "B", "B", "B", "Os", "Os", "B", "B", "B", "B", "Os", "Os", "B", "B", "B", "B", "Os", "Os", "B", "B", "B", "B", "Os", "Os", "B", "B", "B", "B", "Os", "Os", "B", "B", "B", "B", "Os", "Os", "B", "B", "B", "B", "Os", "Os", "B", "B", "B", "B", "Os", "Os", "B", "B", "B", "B", "Os", "Os", "B", "B", "B", "B", "Os", "Os", "B", "B", "Al", "Al", "Al", "Al", "Al", "Al", "Al", "Ni", "Ni", "Ni", "Ni", "Ni", "Ni", "Ni", "Al", "Al", "Al", "Al", "Al", "Al", "Al", "Ni", "Ni", "Ni", "Ni", "Ni", "Ni", "Ni", "Al", "Al", "Al", "Al", "Al", "Al", "Al", "Ni", "Ni", "Ni", "Ni", "Ni", "Ni", "Ni", "Al", "Al", "Al", "Al", "Al", "Al", "Al", "Ni", "Ni", "Ni", "Ni", "Ni", "Ni", "Ni"], "positions_angstrom": [[-8.04, 1.546, 5.5], [-8.04, 5.618, 5.5], [-8.819, 3.547, 5.911], [-8.819, 7.618, 5.911], [-9.694, 1.563, 5.973], [-9.694, 5.635, 5.973], [-5.363, 2.614, 6.166], [-5.363, 6.686, 6.166], [-6.279, 0.652, 6.41], [-6.279, 4.723, 6.41], [-7.074, 2.638, 6.522], [-7.074, 6.71, 6.522], [-2.782, 1.532, 6.831], [-2.782, 5.604, 6.831], [-3.68, 3.487, 7.118], [-3.68, 7.558, 7.118], [-4.489, 1.491, 7.223], [-4.489, 5.562, 7.223], [-0.12, 2.639, 7.437], [-0.12, 6.71, 7.437], [-1.039, 0.646, 7.566], [-1.039, 4.717, 7.566], [-1.864, 2.638, 7.938], [-1.864, 6.709, 7.938], [-7.213, 1.48, 8.157], [-7.213, 5.552, 8.157], [-8.068, 3.457, 8.539], [-8.068, 7.528, 8.539], [-8.97, 1.489, 8.666], [-8.97, 5.56, 8.666], [-4.57, 2.6, 8.838], [-4.57, 6.672, 8.838], [-5.438, 0.633, 9.104], [-5.438, 4.704, 9.104], [-6.306, 2.6, 9.371], [-6.306, 6.672, 9.371], [-1.915, 1.471, 9.524], [-1.915, 5.542, 9.524], [-2.773, 3.428, 9.866], [-2.791, 7.5, 9.825], [-3.668, 1.469, 10.109], [-3.662, 5.535, 10.112], [-9.03, 2.598, 10.22], [-9.01, 6.663, 10.233], [-0.148, 0.623, 10.373], [-0.14, 4.691, 10.394], [-1.002, 2.591, 10.758], [-0.99, 6.654, 10.727], [-6.312, 1.474, 10.93], [-6.312, 5.536, 10.953], [-7.166, 3.446, 11.212], [-7.182, 7.489, 11.214], [-8.06, 1.463, 11.347], [-8.095, 5.522, 11.42], [-3.71, 2.556, 11.698], [-3.683, 6.633, 11.69], [-4.607, 0.598, 11.946], [-4.549, 4.652, 11.94], [-5.459, 2.609, 12.235], [-5.456, 6.624, 12.199], [-1.085, 1.452, 12.261], [-1.052, 5.51, 12.259], [-1.95, 3.414, 12.664], [-1.872, 7.528, 12.508], [-2.836, 1.386, 12.932], [-2.779, 5.536, 12.967], [-8.166, 2.545, 12.84], [-8.124, 6.587, 12.981], [-9.033, 0.565, 12.961], [-9.081, 4.57, 13.071], [-0.071, 2.482, 13.377], [-0.108, 6.632, 13.458], [-4.781, 5.922, 14.451], [-3.394, 2.491, 14.842], [-1.961, 6.948, 14.934], [-7.359, 5.164, 14.806], [-6.04, 1.504, 14.278], [-10.516, 3.622, 15.074], [-8.638, 8.019, 15.181], [-3.949, 8.347, 14.586], [-2.823, 4.741, 14.935], [-1.326, 1.202, 14.643], [-6.471, 7.407, 13.751], [-5.476, 3.673, 14.88], [-9.681, 5.811, 15.284], [-8.248, 2.473, 14.854], [-5.705, 7.654, 16.375], [-4.141, 4.124, 16.889], [-2.698, 8.759, 16.809], [-8.238, 6.418, 17.061], [-6.855, 3.007, 16.803], [-1.448, 5.287, 16.982], [-9.745, 1.777, 16.866], [-3.607, 6.502, 16.755], [-2.073, 2.937, 16.936], [-10.355, 7.583, 16.941], [-6.148, 5.314, 16.941], [-4.819, 1.746, 16.798], [-9.0, 4.089, 16.963], [-7.607, 8.88, 17.052], [-4.812, 5.867, 18.898], [-3.415, 2.378, 18.898], [-2.018, 7.03, 18.898], [-7.606, 4.704, 18.898], [-6.208, 1.214, 18.898], [-10.399, 3.541, 18.898], [-9.002, 8.194, 18.898], [-4.113, 8.194, 18.898], [-2.716, 4.704, 18.898], [-1.319, 1.214, 18.898], [-6.907, 7.03, 18.898], [-5.51, 3.541, 18.898], [-9.701, 5.867, 18.898], [-8.304, 2.378, 18.898], [-5.51, 7.612, 20.918], [-4.113, 4.122, 20.918], [-2.716, 8.775, 20.918], [-8.304, 6.449, 20.918], [-6.907, 2.959, 20.918], [-1.319, 5.286, 20.918], [-9.701, 1.796, 20.918], [-3.415, 6.449, 20.918], [-2.018, 2.959, 20.918], [-10.399, 7.612, 20.918], [-6.208, 5.286, 20.918], [-4.812, 1.796, 20.918], [-9.002, 4.122, 20.918], [-7.606, 8.775, 20.918]]}, "structure_relaxed_by_DFT": {"cell_angstrom": [[0.0, 8.143, 0.0], [-9.779, 0.0, 0.0], [0.0, 0.0, 26.418]], "elements": ["B", "B", "Os", "Os", "B", "B", "B", "B", "Os", "Os", "B", "B", "B", "B", "Os", "Os", "B", "B", "B", "B", "Os", "Os", "B", "B", "B", "B", "Os", "Os", "B", "B", "B", "B", "Os", "Os", "B", "B", "B", "B", "Os", "Os", "B", "B", "B", "B", "Os", "Os", "B", "B", "B", "B", "Os", "Os", "B", "B", "B", "B", "Os", "Os", "B", "B", "B", "B", "Os", "Os", "B", "B", "B", "B", "Os", "Os", "B", "B", "Al", "Al", "Al", "Al", "Al", "Al", "Al", "Ni", "Ni", "Ni", "Ni", "Ni", "Ni", "Ni", "Al", "Al", "Al", "Al", "Al", "Al", "Al", "Ni", "Ni", "Ni", "Ni", "Ni", "Ni", "Ni", "Al", "Al", "Al", "Al", "Al", "Al", "Al", "Ni", "Ni", "Ni", "Ni", "Ni", "Ni", "Ni", "Al", "Al", "Al", "Al", "Al", "Al", "Al", "Ni", "Ni", "Ni", "Ni", "Ni", "Ni", "Ni"], "positions_angstrom": [[-8.04, 1.546, 5.5], [-8.04, 5.618, 5.5], [-8.819, 3.547, 5.911], [-8.819, 7.618, 5.911], [-9.694, 1.563, 5.973], [-9.694, 5.635, 5.973], [-5.363, 2.614, 6.166], [-5.363, 6.686, 6.166], [-6.279, 0.652, 6.41], [-6.279, 4.723, 6.41], [-7.074, 2.638, 6.522], [-7.074, 6.71, 6.522], [-2.782, 1.532, 6.831], [-2.782, 5.604, 6.831], [-3.68, 3.487, 7.118], [-3.68, 7.558, 7.118], [-4.489, 1.491, 7.223], [-4.489, 5.562, 7.223], [-0.12, 2.639, 7.437], [-0.12, 6.71, 7.437], [-1.039, 0.646, 7.566], [-1.039, 4.717, 7.566], [-1.864, 2.638, 7.938], [-1.864, 6.709, 7.938], [-7.213, 1.48, 8.157], [-7.213, 5.552, 8.157], [-8.068, 3.457, 8.539], [-8.068, 7.528, 8.539], [-8.97, 1.489, 8.666], [-8.97, 5.56, 8.666], [-4.57, 2.6, 8.838], [-4.57, 6.672, 8.838], [-5.438, 0.633, 9.104], [-5.438, 4.704, 9.104], [-6.306, 2.6, 9.371], [-6.306, 6.672, 9.371], [-1.915, 1.471, 9.524], [-1.915, 5.542, 9.524], [-2.773, 3.445, 9.866], [-2.79, 7.511, 9.825], [-3.664, 1.477, 10.1], [-3.661, 5.543, 10.104], [-9.041, 2.588, 10.208], [-9.014, 6.653, 10.216], [-0.166, 0.61, 10.351], [-0.15, 4.686, 10.366], [-1.011, 2.587, 10.757], [-0.992, 6.647, 10.711], [-6.32, 1.487, 10.916], [-6.318, 5.546, 10.947], [-7.168, 3.473, 11.219], [-7.193, 7.51, 11.206], [-8.06, 1.481, 11.33], [-8.084, 5.537, 11.418], [-3.717, 2.557, 11.715], [-3.699, 6.651, 11.688], [-4.623, 0.613, 11.897], [-4.558, 4.654, 11.931], [-5.464, 2.617, 12.211], [-5.453, 6.638, 12.208], [-1.115, 1.454, 12.291], [-1.08, 5.503, 12.241], [-1.962, 3.442, 12.639], [-1.866, 7.526, 12.475], [-2.858, 1.378, 12.937], [-2.794, 5.55, 12.951], [-8.143, 2.54, 12.854], [-8.137, 6.568, 13.002], [-9.026, 0.553, 12.919], [-9.104, 4.559, 13.01], [-0.069, 2.468, 13.388], [-0.127, 6.611, 13.43], [-4.82, 5.939, 14.485], [-3.378, 2.488, 14.841], [-1.956, 6.944, 14.92], [-7.381, 5.15, 14.781], [-6.07, 1.487, 14.403], [-10.544, 3.632, 15.049], [-8.662, 8.043, 15.16], [-3.918, 8.369, 14.497], [-2.864, 4.749, 14.891], [-1.263, 1.189, 14.652], [-6.484, 7.425, 13.75], [-5.483, 3.679, 14.868], [-9.677, 5.803, 15.244], [-8.257, 2.582, 14.846], [-5.664, 7.669, 16.423], [-4.133, 4.14, 16.868], [-2.689, 8.775, 16.775], [-8.226, 6.441, 17.021], [-6.85, 3.047, 16.794], [-1.444, 5.308, 16.949], [-9.739, 1.794, 16.834], [-3.597, 6.513, 16.748], [-2.072, 2.963, 16.928], [-10.34, 7.593, 16.915], [-6.127, 5.341, 16.902], [-4.816, 1.77, 16.796], [-9.003, 4.112, 16.939], [-7.572, 8.918, 16.996], [-4.803, 5.895, 18.863], [-3.406, 2.405, 18.863], [-2.009, 7.058, 18.863], [-7.597, 4.732, 18.863], [-6.2, 1.242, 18.863], [-10.391, 3.568, 18.863], [-8.994, 8.221, 18.863], [-4.105, 8.221, 18.863], [-2.708, 4.732, 18.863], [-1.311, 1.242, 18.863], [-6.899, 7.058, 18.863], [-5.502, 3.568, 18.863], [-9.692, 5.895, 18.863], [-8.296, 2.405, 18.863], [-5.502, 7.64, 20.884], [-4.105, 4.15, 20.884], [-2.708, 8.803, 20.884], [-8.296, 6.476, 20.884], [-6.899, 2.987, 20.884], [-1.311, 5.313, 20.884], [-9.692, 1.824, 20.884], [-3.406, 6.476, 20.884], [-2.009, 2.987, 20.884], [-10.391, 7.64, 20.884], [-6.2, 5.313, 20.884], [-4.803, 1.824, 20.884], [-8.994, 4.15, 20.884], [-7.597, 8.803, 20.884]]}, "run_times": ["search of a film's placings with PET-MAD (128 atoms): 228 s on 16 vCPUs (AMD EPYC).", "r²SCAN+rVV10 relaxation of a slab, 5 runs (56 to 128 atoms): 45 to 712 s each on 16 vCPUs (AMD EPYC, Intel Xeon)."]}